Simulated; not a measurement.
{"fragment": "NH2", "formula": "H2N", "covered_by": "acac*, 3 in the cell, or 1.8 a nm²", "abbreviations": {"acac": "acetylacetonate, C5H7O2"}, "face": "Ru(10-15)", "about": "Part of a network of reactions for the thermal atomic layer deposition of Ru on itself. The slab was cut from the crystal at rev-vdW-DF2's lattice (a = 2.711, c = 4.276 Å), and is 7.2 Å thick, with its lowest 50% of atoms held. It has narrow (0001) terraces, between steps of both close-packed sorts. In rev-vdW-DF2's tests of this slab with Cl, CO and an adatom, a finer k-mesh than the energies' moved an energy of adsorption by up to 0.01 eV (0.6%), a wider cell (where the site was the same) by 0.01 eV (0.6%), and more held layers by 0.13 eV (7.0%), where the percentages are of those energies' mean size.", "method": "Plane-wave PAW DFT in our DFT code. rev-vdW-DF2 made the structures and vibrations, from starts that learned potentials proposed, and r²SCAN+rVV10, optB88-vdW and RPBE are single points on those structures. optB88-vdW is close kin to rev-vdW-DF2, so their agreement shows little. RPBE has no dispersion, so it binds large fragments too weakly, to the slab and to each other. A star marks what is adsorbed. Energies are electronic, with no zero-point energy unless they say so. PET-MAD ran with D3 dispersion. The slab is Ru100, with its lowest 50 atoms held, in a cell of 1.69 nm² by 25 Å, with a dipole correction. Its k-mesh is 2×2 shifted for structures and 2×2 shifted for energies, which are extrapolated from a Gaussian smearing of 0.2 eV. Each energy had a search for lower electronic states. rev-vdW-DF2's also tested for a magnet, and the other methods have spin only where it found one. In a bond or a structure the slab's atoms are marked (s) and the layer's (l), and z is from the slab's highest atom under the layer alone. Atoms count as bonded within 1.22 times the sum of their covalent radii plus 0.1 Å, and hollows of different stacking aren't told apart. Wavenumbers are with the slab held still, so by the reduced mass the stretch of a bond to one of its atoms is too low, by up to about half where that atom is much the lighter. The layer is held still too, so the stretch of a heavy atom's bond to one of its light atoms can be several times too low. The layer's copies are spectators, and whatever the equation names is added to them. Every structure has that same count, which stay whole on the slab but are arranged anew, and its energy is taken against the layer alone, as its own search arranged it, which needn't be the lowest way. What is added can squeeze the spectators into the rest of a small cell, which can cost more than on a wide face at this coverage. Only a metal atom that is added, bare or in a complex, may bond to spectators, and not if one of its ligands is their like. Any other bond to one counts as another species, and so as another step. Whether such a layer would form, or last at a process's temperature, isn't tested here.", "the_layer_alone_in_rev-vdW-DF2": {"copies_by_their_bonds": {"C to 1 Ru (×2); O to 1 Ru; O to 2 Ru": 1, "O to 2 Ru (×2)": 1, "C to 1 Ru (×2); O to 1 Ru (×2)": 1}}, "known_errors": ["Against 9 binding energies of H, O and small molecules on Ru, Rh and Ir, derived from measurements, the mean absolute error was 0.33 eV (29% of the mean size) in rev-vdW-DF2, 0.49 (43%) in r²SCAN+rVV10, 0.33 (29%) in optB88-vdW and 0.29 (25%) in RPBE. In rev-vdW-DF2, all of them were too strong. RPBE's error is mostly that of NH₃ and two alkanes, which it binds too weakly or not at all. In rev-vdW-DF2, 7 differences between them of over 0.2 eV (0.61 on average) were 25% off, and 100% had the right sign. So rev-vdW-DF2 missed our pass mark (0.2 eV and 25%, with differences under 50% off and 85% right in sign). Trends between faces are barely tested. No measured case had a halogen, a precursor or a large ligand, or was on Mo or a compound.", "That check is of clean faces. Among spectators only two values were checked, water's binding among O on Ru and CO's barrier to burning among O on Rh (with 0.44 of a layer, against the measured 0.5), and the mean absolute error was 0.18 eV (20% of the mean size) in rev-vdW-DF2, 0.33 (37%) in r²SCAN+rVV10, 0.18 (21%) in optB88-vdW and 0.27 (30%) in RPBE. These are too few for a pass.", "A lower arrangement may exist. A fragment that is no step's reactant has seldom had such a start.", "Of 161 random states and tops on covered faces, a search twice as long from another seed found one lower by over 0.1 eV for 29 (18%), by 1.12 eV at most, and only a higher one for 25. It found one for 1 of the 2 that had none.", "In 14 random cases with no spin in the narrower cells, VASP's r²SCAN+rVV10 gave the saddles' heights over their two ends within 0.008 eV of this program's on average (1.0% of their mean size), and 0.04 eV at worst."], "search": "The learned potential PET-MAD relaxed 66 starts, and then 32 changes to the lowest. Some were set aside, as it bonded to a spectator (7 starts); a spectator broke up (7 starts). Another learned potential relaxed the lowest again. DFT relaxed 4 of the proposed structures.", "reaction": "NH3(g) → NH2* + 0.5 H2(g)", "its_energy_eV": {"covered": {"rev-vdW-DF2": -1.38, "r²SCAN+rVV10": -1.53, "optB88-vdW": -1.28, "RPBE": -0.51, "range": "1.02 eV, 87% of their mean size (0.25 eV without RPBE)", "signs": "agree"}, "clean": {"rev-vdW-DF2": -1.28, "r²SCAN+rVV10": -1.37, "optB88-vdW": -1.29, "RPBE": -0.83}}, "rise_from_the_clean_face_eV": {"rev-vdW-DF2": -0.1, "r²SCAN+rVV10": -0.16, "optB88-vdW": 0.01, "RPBE": 0.33, "range": "0.49 eV, 327% of their mean size (0.17 eV without RPBE)", "signs": "differ, but only by RPBE's"}, "in_rev-vdW-DF2": {"bonded": "N to 2 Ru", "bonded_on_the_clean_face": "N to 2 Ru", "bonds_to_the_slab_Å": {"N1–Ru(s)": [2.07, 2.08]}, "own_bonds_Å": {"N1–H2": 1.02, "N1–H3": 1.03}, "bader_charge_e": -0.32, "bader_charges_e": {"N1": -1.08, "H2": 0.38, "H3": 0.38}, "work_function_eV": {"the_layer_alone": 4.04, "with_it": 4.28}, "wavenumbers_cm-1": "103 358 464 593 668 718 1467 3333 3429", "to_the_nearest_spectators_Å": ["H3–O(l) 3.22", "H2–H(l) 3.44", "N1–O(l) 4.51"], "structure_Å": "N1 0.00 0.00 1.44; H2 0.61 0.33 2.20; H3 -0.83 -0.46 1.84; Ru(s) -0.45 1.38 -0.04; Ru(s) 0.91 -1.11 -0.05; O(l) -3.04 -2.68 1.10; H(l) 3.77 1.50 1.52; O(l) 2.43 -3.78 1.89"}, "notes": ["Some of the clean face's values are from a cell of another width."], "run_times": ["a search for a fragment's layers with the learned potential PET-MAD (240 atoms): 7,437 s on 16 vCPUs (AMD EPYC).", "anneals by molecular dynamics, and relaxations with a learned potential, and not DFT (142 atoms): 126 s on one shared H100.", "relaxations with a learned potential, and not DFT, 2 runs (142 to 145 atoms): 2 to 3 s each on one shared H100.", "rev-vdW-DF2 relaxation of a slab in our DFT code, 8 runs (142 to 145 atoms): 330 to 789 s each on 16 vCPUs (AMD EPYC, Intel Xeon).", "rev-vdW-DF2 single point on a slab in our DFT code, with a search for lower electronic states, 4 runs (142 to 145 atoms): 78 to 1,102 s each on 16 vCPUs (AMD EPYC).", "a search for a fragment's poses with the learned potential PET-MAD (103 atoms): 119 s on 16 vCPUs (AMD EPYC).", "a search for a fragment's poses among spectators with the learned potential PET-MAD (145 atoms): 741 s on 16 vCPUs (AMD EPYC).", "r²SCAN+rVV10 single point on a slab in our DFT code, with a search for lower electronic states, 2 runs (142 to 145 atoms): 317 to 1,121 s each on 16 vCPUs (AMD EPYC, Intel Xeon).", "optB88-vdW single point on a slab in our DFT code, with a search for lower electronic states, 2 runs (142 to 145 atoms): 178 to 242 s each on 16 vCPUs (Intel Xeon).", "RPBE single point on a slab in our DFT code, with a search for lower electronic states, 2 runs (142 to 145 atoms): 64 to 118 s each on 16 vCPUs (AMD EPYC, Intel Xeon).", "rev-vdW-DF2 force constants of an adsorbate by finite differences in our DFT code (145 atoms): 1,834 s on 16 vCPUs (Intel Xeon)."]}